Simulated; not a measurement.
{"formula": "AuAlS2", "space_group": "Pccm", "property": "band gap under pressure", "method": {"name": "r²SCAN+rVV10, from cells of slightly less and more volume with the shape and atoms relaxed, at 0 K", "program": "dft", "known_error": "In our tests of r²SCAN on nine mostly stiff crystals without moments, the gap's dE/d ln V was on average 1.0 eV from the measured one and its dE/dP 7 meV per GPa, though a soft crystal's error per GPa can be many times that."}, "notes": ["Its molecules, chains or layers are only weakly bound to one another, so the modulus, and any slope per GPa, is rough.", "The slopes leave out spin–orbit coupling, which can change them.", "The remaining notes are on the crystal's structure and ground state.", "The gap in r²SCAN+rVV10 is typically 20 to 30% too narrow, by our tests.", "With spin–orbit coupling a gap in r²SCAN+rVV10 is usually too narrow, so it needn't be nearer the real one than the gap without."], "caution": "The crystal's structure or ground state is in some doubt; see the notes after the results.", "values": {"gap_slope_with_pressure_meV_per_GPa": -231, "gap_slope_with_log_volume_eV": 4.82, "least_direct_gap_slope_with_log_volume_eV": 3.04, "hydrostatic_bulk_modulus_GPa": 20.8}, "structure": {"cell": {"a": 4.531, "b": 6.5, "c": 5.992}, "sites": [["Au", "2a", 0, 0, 0], ["Al", "2g", 0, 0.5, 0.25], ["S", "4q", 0.2613, 0.3074, 0]], "relaxed_in": "r²SCAN+rVV10", "starting_structure": "a calculated one from the Alexandria database"}, "ground_state": {"method": "r²SCAN+rVV10", "program": "dft", "energy_above_hull_meV_per_atom": 65, "band_gap_eV": 1.6, "band_gap_with_spin_orbit_eV": 1.42, "magnetic_order": "none"}, "notes_on_the_results": {"notes": ["With 2% less and more volume (steps of 0.02 in ln V), and the shape and atoms relaxed, the pressure changes by +0.45 and −0.38 GPa, which is a bulk modulus of 20.8 GPa. Each 1% of volume changes a by 1.03%, b by −0.11% and c by 0.08%.", "The r²SCAN+rVV10 gap changes by −99 meV when squeezed and by +94 meV when stretched, so dE/d ln V is 4.82 eV and dE/dP is −231.2 meV per GPa.", "The least direct gap changes by −63 meV when squeezed and by +59 meV when stretched, so its dE/d ln V is 3.04 eV and its dE/dP is −145.9 meV per GPa.", "The remaining notes are on the crystal's structure and ground state.", "The crystal's relaxation moved far from the starting structure.", "The crystal lies 65 meV per atom above another structure of this formula, one from OQMD in space group R-3m."]}, "run_times": {"this_property": ["r²SCAN+rVV10 relaxation in a fixed cell, 6 runs (8 atoms, 240 k-points): from 6 s (1 step) to 11 s (3 steps) on 16 vCPUs (Intel Xeon), summing to 56 s.", "r²SCAN+rVV10 single point with band energies, 3 runs (8 atoms, 48 k-points, bands at 57 k-points): 12 to 13 s each on 4 vCPUs (Intel Xeon), summing to 38 s.", "Together these used 17 vCPU-minutes."]}}